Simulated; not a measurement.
{"material": "amorphous Si₃₉Zr₃₁Ta₃₀ oxide", "nominal_atomic_percent": {"O": 68.25, "Si": 12.38, "Ta": 9.52, "Zr": 9.84}, "how_its_cells_were_made": "The learned potential PET-MAD-S 1.6 cooled 6 melts of about 103 atoms (starting temperature 4400 to 4500 K) at 96 to 99 K/ps, with its pressure corrected to DFT's, to 45% of their starting temperature, and then to 300 K in a few ps. VASP, in r²SCAN+rVV10 without spin, then relaxed each glass's atoms and volume at 0 K. Springs kept the hot anions from pairing. So fast a quench leaves more disorder than a real glass has, and the composition may really crystallise or unmix.", "cell": "Number 3 of 6. One cell's values scatter about the glass's.", "atoms_in_the_cell": {"O": 71, "Si": 13, "Ta": 10, "Zr": 10}, "structure": {"method": "A learned potential's quench, last relaxed in r²SCAN+rVV10 by our DFT code.", "cubic_cell_side_angstrom": 11.4, "positions_angstrom": {"O": [[10.29, 2.36, 5.16], [3.8, 5.75, 8.41], [1.57, 8.21, 7.08], [8.41, 3.95, 6.44], [3.87, 7.14, 6.16], [5.49, 7.77, 8.18], [5.63, 0.01, 0.97], [1.32, 0.86, 9.07], [8.22, 0.11, 11.38], [1.51, 9.7, 9.69], [2.11, 8.12, 4.42], [1.64, 4.36, 9.06], [10.81, 6.66, 8.13], [11.3, 0.89, 3.11], [9.96, 4.95, 4.61], [10.75, 0.2, 6.62], [7.11, 9.66, 2.65], [10.76, 7.36, 3.83], [3.0, 1.46, 2.12], [7.98, 0.8, 2.49], [0.75, 7.3, 1.54], [9.52, 0.23, 8.9], [6.75, 8.7, 5.31], [3.46, 9.71, 6.05], [5.33, 9.86, 10.31], [6.67, 11.27, 4.83], [5.96, 1.58, 9.84], [3.57, 9.03, 0.63], [4.41, 10.6, 3.13], [10.02, 5.44, 10.59], [4.02, 3.16, 8.97], [5.43, 7.37, 11.06], [4.31, 2.64, 0.17], [5.06, 7.51, 2.3], [9.88, 9.96, 2.7], [3.75, 3.19, 4.0], [9.54, 2.71, 2.23], [10.91, 4.09, 7.02], [8.7, 8.91, 0.67], [1.52, 7.15, 9.82], [5.97, 5.58, 6.92], [0.82, 4.48, 0.47], [10.37, 3.11, 9.82], [3.52, 10.92, 8.41], [0.8, 5.22, 3.25], [5.78, 10.41, 7.14], [7.46, 5.93, 0.55], [10.79, 8.28, 10.59], [8.07, 3.41, 0.45], [5.74, 1.83, 2.86], [1.78, 1.7, 5.34], [11.1, 1.92, 0.49], [0.54, 10.4, 4.7], [9.98, 5.51, 1.91], [8.38, 10.39, 6.69], [8.35, 7.57, 2.78], [5.99, 4.22, 10.38], [6.07, 3.95, 1.69], [7.49, 10.02, 9.46], [10.32, 9.43, 8.24], [3.03, 6.7, 0.63], [7.56, 3.44, 4.05], [8.1, 7.65, 9.98], [3.27, 4.53, 1.96], [1.43, 9.91, 1.74], [5.47, 3.08, 5.96], [2.95, 0.08, 10.97], [4.13, 0.82, 6.22], [2.9, 3.89, 6.79], [10.71, 11.0, 11.28], [6.48, 5.75, 4.36]], "Si": [[4.2, 10.8, 6.97], [3.06, 4.32, 8.35], [8.59, 9.1, 2.28], [2.71, 8.28, 5.9], [5.05, 2.89, 10.17], [4.77, 6.55, 7.38], [9.72, 10.78, 7.5], [4.37, 7.63, 0.86], [9.93, 3.81, 5.77], [2.36, 11.09, 9.52], [6.84, 4.5, 0.33], [10.65, 5.8, 3.42], [6.92, 10.16, 6.01]], "Ta": [[6.35, 8.36, 9.72], [4.17, 2.88, 2.08], [0.44, 8.09, 8.61], [7.62, 2.71, 2.41], [3.55, 2.52, 5.68], [6.11, 11.3, 3.02], [1.71, 5.53, 1.63], [0.16, 0.87, 4.98], [6.48, 11.36, 10.69], [6.75, 4.37, 5.65]], "Zr": [[10.01, 0.59, 1.7], [3.16, 10.94, 1.47], [9.39, 9.82, 10.29], [0.55, 8.92, 3.41], [11.13, 4.78, 8.84], [11.01, 1.22, 9.97], [6.53, 7.56, 3.67], [1.58, 8.37, 0.05], [10.26, 3.77, 0.53], [9.19, 6.86, 0.26]]}}, "density": {"method": "The volume that VASP's r²SCAN+rVV10 gave after the learned potential's quench.", "known_error": "It was 4% from the measured density (root mean square) in 45 oxide glasses and dense films.", "g_per_cm3": 4.73}, "thermal_conductivity": {"method": "Calculated by the harmonic theory of Allen and Feldman, in r²SCAN+rVV10 without spin, by our plane-wave PAW DFT code. That relaxed the cell's atoms again at its volume, to 0.003 eV/Å, and found its force constants by perturbation theory, at 500 eV and Γ. They were interpolated to 4×4×4 wavevectors, with the long-ranged forces of the Born charges. A mode's diffusivity sums its couplings to the others by the heat flux, and we gave that sum's delta function a Gaussian's standard deviation of 1.2 meV, which is four spacings of the lower half of the modes. The modes have Bose–Einstein statistics, and the structure is frozen at every temperature. Anharmonicity, the long free paths of sound waves, any electrons' heat and a film's interfaces are left out.", "known_error": "It usually reads low, and it failed its check on films. For about 55 bulk oxide glasses at room temperature, it gave a median 0.8 of the measured value, and 0.65 to 1.1 for eight in ten. About a quarter of those were measured as diffusivities, which we multiplied by our own heat capacities. For 19 oxide and nitride films the median was 0.8 too, but that range was 0.5 to 1.6, and it predicted the changes between one laboratory's films no better than assuming none. In–Zn and In–Ga–Zn oxides read 0.45 to 0.75, and no oxide of Hf or Zr could be checked. Other temperatures are nearly unchecked, and the cold values can be much lower still, as Si₃N₄'s was at 100 K.", "at_300_k_w_per_m_k": 0.685, "along_x_y_and_z_at_300_k_w_per_m_k": [0.668, 0.754, 0.633], "by_temperature_w_per_m_k": {"100 K": 0.369, "150 K": 0.493, "200 K": 0.577, "250 K": 0.639, "300 K": 0.685, "400 K": 0.748, "500 K": 0.787, "600 K": 0.812}}, "dielectric_response": {"method": "Perturbation theory in r²SCAN+rVV10 by our DFT code, on a shifted 2×2×2 mesh, with the ions' part from the harmonic modes at Γ. One soft mode can dominate that part in a cell.", "known_error": "These weren't themselves checked against measurements. In 356 oxide cells both constants were a median 2% above those of a method in VASP, whose static constant erred by about 25% against measured oxides. That one was 1.6 to 1.8 times too high for five of nine films with much La or Zr, and only 0.4 to 0.6 of the four highest measured constants, those of Nb₂O₅, SrTa₂O₆, LaLuO₃ and a bismuth borate.", "electronic_dielectric_constant": 3.32, "static_dielectric_constant": 10.7, "mean_born_charges_e": {"O": -2.13, "Si": 3.77, "Ta": 5.42, "Zr": 4.78}}, "run_times": ["r²SCAN+rVV10 relaxation, perturbation theory with a field and Allen–Feldman sums in our DFT code (104 atoms): 620 s on 16 vCPUs (AMD EPYC)."]}